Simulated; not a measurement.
{"material": "amorphous Ta₀.₉Si₀.₁O₂.₄₅ on InGaAs₂", "family": "amorphous insulators on silicon, germanium and other cubic channels", "design": {"channel": "InGaAs2", "host": "Ta", "guest": "Si", "share": 0.1, "nitrogen": 0}, "what": "one cell of amorphous Ta₀.₉Si₀.₁O₂.₄₅", "formula": "Ta26O71Si3", "method": "Quenched from the melt with the learned potential PET-MAD, which also gave the vibrations, and relaxed with its cell in r²SCAN (our DFT code). The gap with vibrations is from one snapshot, so its difference from the gap at rest is noisy. A gap is at Γ. It passes over one filled level for every 20 anions, and up to as many empty ones that are spread over fewer than ten atoms. The optical permittivity is from r²SCAN in VASP.", "check_against_measurements": {"summary": "This method failed its check, against internal photoemission from one group on 12 channels and photoemission from seven groups on silicon. Between channels, a change in the insulator's conduction edge over the channel's valence edge was 0.68 eV off (root mean square), where 0.5 was allowed and predicting no change gives 0.70. A change of insulator was 0.69 eV off for electrons, against 0.64, and 0.87 for holes, against 0.92. Without silica, both were about twice as far off as predicting no change. Against internal photoemission, the conduction edges of insulators other than silica lay 0.5 eV too low on silicon, on average, and 0.5 eV too high on germanium. Barriers for holes were 0.7 eV too high on average, and Al₂O₃'s and HfO₂'s on silicon 0.9 to 2.3 eV too high. Nine of the alloy channels weren't compared, SiGe among them. The channel's gap, which the barrier for electrons subtracts, is unchecked, as are the density, the permittivity and the bonds.", "properties": {}}, "caveats": ["By our own rule, a cell is partly crystallised if its cations' strongest Bragg peak is over half a perfect crystal's. Glassy ones have 0.15 to 0.4 of it, and some lie between.", "The hybrid's gaps of these glasses can miss those of real films by about 2 eV either way. Silica's is 9.9 eV against a measured 8.9 (Afanas'ev and Stesmans, 2000)."], "quench_ps": 13.8, "partly_crystallised": false, "density_g_cm3": 6.714, "optical_permittivity_zz": 3.732, "gap_ev": {"r2scan": 3.941, "hse06": 5.012, "dielectric_dependent_pbe0": 5.946, "dielectric_dependent_pbe0_with_vibrations": 5.74}, "cations": {"Si": {"anions_around": 4.333, "median_bond_angstrom": 1.638}, "Ta": {"anions_around": 5.769, "median_bond_angstrom": 1.954}}, "largest_force_left_ev_angstrom": 0.021, "structure_from_learned_potential": {"lattice_angstrom": [[11.56, 0.0, 0.0], [0.0, 11.56, 0.0], [0.0, 0.0, 11.56]], "sites_fractional": [["Si", 0.1884, 0.6499, 0.3588], ["Ta", 0.2751, 0.9122, 0.6461], ["Si", 0.785, 0.3431, 0.0567], ["Ta", 0.6843, 0.6168, 0.6106], ["Ta", 0.1795, 0.5475, 0.9405], ["O", 0.28, 0.6069, 0.4608], ["O", 0.2435, 0.4115, 0.8685], ["Ta", 0.5966, 0.1232, 0.1], ["O", 0.0847, 0.4576, 0.0601], ["O", 0.2104, 0.0572, 0.6247], ["O", 0.0523, 0.219, 0.9202], ["O", 0.3013, 0.855, 0.4853], ["O", 0.3421, 0.5758, 0.9913], ["Ta", 0.36, 0.2989, 0.8142], ["O", 0.1287, 0.5492, 0.2823], ["O", 0.7927, 0.737, 0.0017], ["O", 0.5737, 0.592, 0.0073], ["O", 0.008, 0.1581, 0.709], ["O", 0.4121, 0.7717, 0.6415], ["O", 0.76, 0.1638, 0.7507], ["O", 0.0518, 0.3653, 0.6066], ["O", 0.8843, 0.3372, 0.4309], ["Ta", 0.8279, 0.9997, 0.293], ["O", 0.6462, 0.7739, 0.6535], ["Ta", 0.0373, 0.7067, 0.7503], ["O", 0.8846, 0.3575, 0.7866], ["Ta", 0.1826, 0.8508, 0.0263], ["Ta", 0.5433, 0.8704, 0.7371], ["O", 0.9966, 0.578, 0.8913], ["O", 0.1798, 0.016, 0.3498], ["O", 0.3861, 0.9456, 0.7573], ["O", 0.0891, 0.7325, 0.4117], ["O", 0.9626, 0.8012, 0.8509], ["O", 0.5009, 0.2373, 0.745], ["O", 0.4333, 0.952, 0.303], ["Ta", 0.1154, 0.1668, 0.2973], ["Ta", 0.1334, 0.217, 0.6191], ["O", 0.8879, 0.0227, 0.9007], ["O", 0.8893, 0.5819, 0.1861], ["O", 0.3035, 0.1633, 0.8684], ["Ta", 0.0143, 0.4643, 0.2008], ["O", 0.583, 0.1376, 0.9415], ["O", 0.2724, 0.2368, 0.2828], ["O", 0.7963, 0.4703, 0.9887], ["O", 0.6457, 0.3186, 0.3567], ["Ta", 0.1762, 0.1472, 0.9862], ["Ta", 0.6093, 0.1146, 0.7732], ["Ta", 0.7434, 0.6214, 0.1193], ["O", 0.9475, 0.571, 0.6849], ["O", 0.5301, 0.585, 0.5593], ["Ta", 0.9295, 0.7359, 0.4609], ["O", 0.7309, 0.5866, 0.7707], ["O", 0.1116, 0.199, 0.463], ["Ta", 0.8632, 0.5065, 0.8302], ["O", 0.2721, 0.2907, 0.6712], ["O", 0.1283, 0.1159, 0.1368], ["O", 0.2516, 0.9132, 0.1531], ["O", 0.5017, 0.7519, 0.3829], ["O", 0.4634, 0.1821, 0.1677], ["Ta", 0.4162, 0.6914, 0.5021], ["Ta", 0.7784, 0.2584, 0.3264], ["O", 0.6833, 0.7329, 0.215], ["O", 0.4144, 0.4005, 0.1718], ["O", 0.4703, 0.7672, 0.1322], ["O", 0.9561, 0.5633, 0.4448], ["O", 0.1571, 0.8231, 0.7037], ["Ta", 0.9037, 0.1753, 0.8394], ["O", 0.1787, 0.6292, 0.7976], ["Ta", 0.5634, 0.8506, 0.2512], ["O", 0.1524, 0.6874, 0.0323], ["O", 0.8323, 0.2417, 0.9764], ["O", 0.0555, 0.323, 0.2647], ["O", 0.3188, 0.8091, 0.9438], ["O", 0.7331, 0.143, 0.1938], ["O", 0.7631, 0.4695, 0.5842], ["O", 0.6454, 0.3143, 0.0696], ["O", 0.5774, 0.9671, 0.1238], ["O", 0.469, 0.3786, 0.9264], ["O", 0.2673, 0.7368, 0.284], ["Ta", 0.4411, 0.7082, 0.9865], ["Ta", 0.9213, 0.444, 0.5458], ["Si", 0.3525, 0.2712, 0.1759], ["O", 0.6521, 0.4994, 0.1759], ["O", 0.9626, 0.778, 0.6082], ["O", 0.6346, 0.956, 0.8409], ["O", 0.8523, 0.3537, 0.1804], ["O", 0.8201, 0.9444, 0.1314], ["O", 0.5238, 0.757, 0.8573], ["O", 0.1645, 0.99, 0.9361], ["Ta", 0.2846, 0.9007, 0.3186], ["Ta", 0.5303, 0.4407, 0.0635], ["O", 0.8976, 0.8692, 0.3706], ["Ta", 0.8796, 0.8793, 0.9929], ["O", 0.6769, 0.9316, 0.3286], ["O", 0.2792, 0.261, 0.0584], ["O", 0.7719, 0.6836, 0.4902], ["O", 0.0169, 0.8631, 0.0673], ["O", 0.5667, 0.0185, 0.6486], ["O", 0.7798, 0.114, 0.4057], ["O", 0.9614, 0.0993, 0.283]]}, "structure_after_r2scan": {"lattice_angstrom": [[11.172, -0.051, -0.346], [-0.051, 11.331, -0.124], [-0.346, -0.124, 11.588]], "sites_fractional": [["Si", 0.1628, 0.6304, 0.4097], ["Ta", 0.2866, 0.9154, 0.6623], ["Si", 0.7846, 0.3428, 0.0366], ["Ta", 0.6853, 0.6002, 0.5958], ["Ta", 0.1737, 0.5553, 0.9217], ["O", 0.2523, 0.5992, 0.5249], ["O", 0.2311, 0.411, 0.8714], ["Ta", 0.6057, 0.0533, 0.1076], ["O", 0.0981, 0.4908, 0.0648], ["O", 0.2238, 0.0642, 0.6242], ["O", 0.0544, 0.2326, 0.9349], ["O", 0.307, 0.8565, 0.5035], ["O", 0.3239, 0.6178, 0.9852], ["Ta", 0.3638, 0.3111, 0.8152], ["O", 0.1292, 0.5315, 0.3074], ["O", 0.7755, 0.7372, 0.0085], ["O", 0.5763, 0.6052, 0.0362], ["O", 0.0219, 0.1657, 0.7027], ["O", 0.4178, 0.7642, 0.6577], ["O", 0.7559, 0.1652, 0.7425], ["O", 0.0398, 0.366, 0.5911], ["O", 0.9034, 0.4041, 0.3791], ["Ta", 0.8271, 0.0256, 0.2755], ["O", 0.6603, 0.7574, 0.658], ["Ta", 0.0326, 0.722, 0.7589], ["O", 0.8925, 0.3603, 0.7825], ["Ta", 0.1501, 0.8796, 0.0262], ["Ta", 0.5595, 0.8475, 0.7515], ["O", 0.99, 0.5843, 0.8878], ["O", 0.1685, 0.0022, 0.359], ["O", 0.4046, 0.946, 0.7792], ["O", 0.0961, 0.7643, 0.3921], ["O", 0.9092, 0.7986, 0.8326], ["O", 0.5078, 0.2354, 0.7613], ["O", 0.3988, 0.9213, 0.2893], ["Ta", 0.1368, 0.1525, 0.2846], ["Ta", 0.14, 0.2164, 0.6048], ["O", 0.9004, 0.0295, 0.8792], ["O", 0.903, 0.5878, 0.1898], ["O", 0.3076, 0.174, 0.87], ["Ta", 0.0221, 0.4576, 0.1969], ["O", 0.5908, 0.0989, 0.9537], ["O", 0.302, 0.21, 0.2915], ["O", 0.7963, 0.4741, 0.9778], ["O", 0.6442, 0.3287, 0.3657], ["Ta", 0.187, 0.1523, 0.9856], ["Ta", 0.6132, 0.1077, 0.7871], ["Ta", 0.7457, 0.6308, 0.1324], ["O", 0.9217, 0.5901, 0.6805], ["O", 0.5243, 0.5741, 0.5459], ["Ta", 0.9326, 0.7622, 0.4594], ["O", 0.6993, 0.5528, 0.753], ["O", 0.1138, 0.2029, 0.4448], ["Ta", 0.8517, 0.5064, 0.8233], ["O", 0.2749, 0.3054, 0.6649], ["O", 0.1703, 0.067, 0.1271], ["O", 0.1799, 0.8237, 0.1807], ["O", 0.5206, 0.7653, 0.4191], ["O", 0.4795, 0.1472, 0.1618], ["Ta", 0.3986, 0.6901, 0.5087], ["Ta", 0.7778, 0.2895, 0.3113], ["O", 0.6955, 0.7381, 0.2399], ["O", 0.4423, 0.3815, 0.1914], ["O", 0.4557, 0.7147, 0.1837], ["O", 0.0232, 0.6013, 0.477], ["O", 0.1628, 0.8327, 0.7195], ["Ta", 0.9141, 0.1806, 0.8291], ["O", 0.16, 0.6043, 0.7655], ["Ta", 0.547, 0.8306, 0.2736], ["O", 0.1259, 0.7465, 0.9282], ["O", 0.8271, 0.2374, 0.9591], ["O", 0.0796, 0.3011, 0.2251], ["O", 0.3241, 0.8572, 0.01], ["O", 0.7278, 0.1631, 0.1921], ["O", 0.7683, 0.4514, 0.5641], ["O", 0.6419, 0.3216, 0.0454], ["O", 0.5426, 0.8949, 0.0955], ["O", 0.4575, 0.4039, 0.9298], ["O", 0.2933, 0.6917, 0.3544], ["Ta", 0.4401, 0.7438, 0.0205], ["Ta", 0.9312, 0.4706, 0.5324], ["Si", 0.3814, 0.2489, 0.187], ["O", 0.6737, 0.49, 0.1891], ["O", 0.9679, 0.8056, 0.6068], ["O", 0.6844, 0.9297, 0.8502], ["O", 0.8622, 0.3544, 0.1599], ["O", 0.7745, 0.9756, 0.0982], ["O", 0.5209, 0.7603, 0.8803], ["O", 0.1595, 0.0007, 0.9139], ["Ta", 0.2495, 0.8655, 0.3271], ["Ta", 0.5377, 0.4457, 0.078], ["O", 0.8761, 0.892, 0.3707], ["Ta", 0.835, 0.8868, 0.9577], ["O", 0.6479, 0.9732, 0.2811], ["O", 0.2887, 0.2599, 0.0751], ["O", 0.7949, 0.6643, 0.4807], ["O", 0.981, 0.8876, 0.047], ["O", 0.575, 0.9997, 0.6671], ["O", 0.8209, 0.1469, 0.392], ["O", 0.9755, 0.0811, 0.2394]]}, "run_times": ["r²SCAN and HSE06 on the channel's crystal in our DFT code (8 atoms): 279 s on 16 vCPUs (AMD EPYC).", "melt, quench and vibrations of the glass with PET-MAD, 6 runs (100 atoms): 1,555 to 1,980 s each on 4 vCPUs (AMD EPYC).", "r²SCAN relaxation of the glass in our DFT code, 6 runs (100 atoms): 198 to 371 s each on 16 vCPUs (AMD EPYC, Intel Xeon).", "levels of the glass in our DFT code, once with HSE06 and twice with dielectric-dependent PBE0, 6 runs (100 atoms): 230 to 503 s each on 16 vCPUs (AMD EPYC, Intel Xeon).", "melt and quench of the insulator on the channel with PET-MAD, 10 runs (238 atoms): 548 to 1,627 s each on 16 vCPUs (AMD EPYC, Intel Xeon).", "r²SCAN relaxation of the stack in our DFT code, 10 runs (238 atoms): 249 to 848 s each on 16 vCPUs (AMD EPYC, Intel Xeon)."]}